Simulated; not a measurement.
{"series": "Capture at the levels of Si_Hf–v_Hf in Hf₀.₅Zr₀.₅O₂ in hafnia's polar orthorhombic form, with Hf and Zr in alternate (001) planes", "what_changes": "the charge", "about": "These values are gathered from the members' own records, and the series may have further members that aren't given here. A pair of members is compared in the methods that have both. The methods disagree on it if two put it in opposite orders, each by more than any stated margin, and it's otherwise too close to tell if one is within that margin. Signs are counted likewise. A percentage is null where the mean size is within the margin. Agreement between methods doesn't show that they're right.", "quantities": [{"quantity": "the level above the valence band, in eV", "methods_and_checks": ["DFT, in supercells of 120 to 224 sites, with the screened hybrid HSE06, r²SCAN with 1/ε∞ of exact exchange (DD-r²SCAN), the middle-range hybrid HISS and plain r²SCAN. Each has its own band edges and its own curves, along the line between the two charges' minima. A small v is a vacancy. HSE06's levels passed their lab check, missing 55 measured ones, mostly in Si, Ge and GaN, by 0.13 eV on average (10% of the gap), while HISS's and r²SCAN's failed it. HSE06's differences within a host missed by 0.14 eV, nearly their own mean size, its only three in oxides were about 0.4 eV too shallow, and no gate oxide or silicon nitride was checked."], "members": [{"member": "(+1/0)", "note": "Its own record has further notes. The search for starts, in HSE06 or r²SCAN, met a state well under its own lowest Si_Hf–v_Hf(+1), at this charge or another, in which the host had rearranged further or another defect had formed. That state wasn't taken as a start.", "HSE06": 0.81, "DD-r²SCAN": 1.23, "HISS": 1.38}, {"member": "(0/-1)", "note": "Its own record has further notes.", "HSE06": 1.77, "DD-r²SCAN": 1.96, "HISS": 2.29}, {"member": "(-1/-2)", "note": "Its own record has further notes.", "HSE06": 1.88, "DD-r²SCAN": 2.22, "HISS": 2.41, "r²SCAN": 1.08}]}, {"quantity": "the mean of the two charges' relaxation energies, in eV", "methods_and_checks": ["DFT, in supercells of 120 to 224 sites, with the screened hybrid HSE06, r²SCAN with 1/ε∞ of exact exchange (DD-r²SCAN), the middle-range hybrid HISS and plain r²SCAN. Each has its own band edges and its own curves, along the line between the two charges' minima. A small v is a vacancy. These missed their lab check: 20 in HSE06, mostly in GaN, were too large by 0.17 eV on average (53% of their mean), as an offset and not a factor, though changes within a host were good to 28%."], "members": [{"member": "(+1/0)", "note": "Its own record has further notes. r²SCAN's rests on an extended curve.", "HSE06": 1.12, "DD-r²SCAN": 1.24, "HISS": 1.37, "r²SCAN": 1.02}, {"member": "(0/-1)", "note": "Its own record has further notes. HSE06's, DD-r²SCAN's, HISS's and r²SCAN's rest on an extended curve.", "HSE06": 3.5, "DD-r²SCAN": 3.64, "HISS": 4.14, "r²SCAN": 2.76}, {"member": "(-1/-2)", "note": "Its own record has further notes. r²SCAN's rests on an extended curve.", "HSE06": 1.54, "DD-r²SCAN": 1.58, "HISS": 1.67, "r²SCAN": 1.36}], "agreement": {"margin": 0.03, "all methods": {"on_each_member's_sign": {"agree": 3, "disagree": 0}, "on_each_pair's_order": {"agree": 3, "disagree": 0}}, "DD-r²SCAN against HSE06": {"on_each_member's_sign": {"agree": 3, "disagree": 0}, "on_each_pair's_order": {"agree": 3, "disagree": 0}, "mean_absolute_difference_as_percent_of_the_mean_size": 4.9, "mean_absolute_difference_in_changes_between_members_as_percent_of_their_mean_size": 4.2}, "HISS against HSE06": {"on_each_member's_sign": {"agree": 3, "disagree": 0}, "on_each_pair's_order": {"agree": 3, "disagree": 0}, "mean_difference": 0.34, "mean_absolute_difference_as_percent_of_the_mean_size": 16.6, "mean_absolute_difference_in_changes_between_members_as_percent_of_their_mean_size": 21.4}, "r²SCAN against HSE06": {"on_each_member's_sign": {"agree": 3, "disagree": 0}, "on_each_pair's_order": {"agree": 3, "disagree": 0}, "mean_difference": -0.34, "mean_absolute_difference_as_percent_of_the_mean_size": 16.6, "mean_absolute_difference_in_changes_between_members_as_percent_of_their_mean_size": 26.9}}}, {"quantity": "the classical barrier to capturing an electron, in eV, where the level is in the gap and the curves give one under 2.5", "methods_and_checks": ["DFT, in supercells of 120 to 224 sites, with the screened hybrid HSE06, r²SCAN with 1/ε∞ of exact exchange (DD-r²SCAN), the middle-range hybrid HISS and plain r²SCAN. Each has its own band edges and its own curves, along the line between the two charges' minima. A small v is a vacancy. These missed their lab check: half of 16 in HSE06 were 0.12 to 2.3 eV where the measured activation energy is under 0.09, so a high one doesn't show that the real capture is slow."], "members": [{"member": "(+1/0)", "note": "Its own record has further notes."}, {"member": "(0/-1)", "note": "Its own record has further notes. HSE06's, DD-r²SCAN's, HISS's and r²SCAN's rest on an extended curve.", "HSE06": 0.04, "DD-r²SCAN": 0.01, "HISS": 0.07, "r²SCAN": 0.01}, {"member": "(-1/-2)", "note": "Its own record has further notes."}]}, {"quantity": "the classical barrier to capturing a hole, in eV, where the level is in the gap and the curves give one under 2.5", "methods_and_checks": ["DFT, in supercells of 120 to 224 sites, with the screened hybrid HSE06, r²SCAN with 1/ε∞ of exact exchange (DD-r²SCAN), the middle-range hybrid HISS and plain r²SCAN. Each has its own band edges and its own curves, along the line between the two charges' minima. A small v is a vacancy. These missed their lab check: half of 16 in HSE06 were 0.12 to 2.3 eV where the measured activation energy is under 0.09, so a high one doesn't show that the real capture is slow."], "members": [{"member": "(+1/0)", "note": "Its own record has further notes. HSE06's, DD-r²SCAN's, HISS's and r²SCAN's rest on an extended curve.", "HSE06": 0.04, "DD-r²SCAN": 0.0, "HISS": 0.0, "r²SCAN": 0.07}, {"member": "(0/-1)", "note": "Its own record has further notes."}, {"member": "(-1/-2)", "note": "Its own record has further notes. HSE06's, DD-r²SCAN's, HISS's and r²SCAN's rest on an extended curve.", "HSE06": 0.02, "r²SCAN": 0.01}]}]}